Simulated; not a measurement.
{"formula": "Ag2Au3Zn3", "space_group": "Immm", "property": "optical response and colour of a metal", "method": {"name": "r²SCAN", "program": "dft", "known_error": "In our tests on 21 metals, its reflectance near 633 nm missed the measured one by 4 percentage points in the median, but by 19 to 28 in copper, TiN and AuAl₂, and in an earlier test by 38 in VN."}, "notes": ["The spectrum is that of independent particles, without local fields or spin–orbit coupling. The free electrons' damping isn't calculated, but taken as 0.1 eV. The transitions between bands are smeared by 0.1 eV, and their lifetimes, which would smooth peaks and dips, are left out.", "A reflectance is a flat surface's at normal incidence, and the colour is that of its mirror reflection in daylight. They and ε are means over polarisations. The film is free-standing and has that mean ε, and the sunlight is AM1.5G. The sphere is far smaller than the wavelength, and a value for a range is a mean over photon energy.", "r²SCAN puts the filled d bands of Ag and Au too high, so any transitions from them begin too low, in a true metal by some tenths of an eV.", "The lowest plasmon is taken as the first energy at which ε₁ rises through zero with an ε₂ under 2, or under 5 if that zero is sharp."], "caution": "The crystal's structure or ground state is in some doubt; see the notes after the results.", "values": {"unscreened_plasma_energy_of_free_electrons_eV": 8.2, "least_unscreened_plasma_energy_over_polarisations_eV": 7.67, "polarisation_of_plasmon_and_onset": "along a", "lowest_plasmon_eV": null, "interband_onset_eV": null, "reflectance_percent": {"450 nm": 68, "550 nm": 74, "633 nm": 81, "650 nm": 83}, "permittivity_at_633_nm": {"ε1": -16, "ε2": 8.2}, "interband_ε2": {"0.5 eV": 101, "0.75 eV": 35, "1 eV": 19, "1.25 eV": 9.4, "1.5 eV": 6.2, "2 eV": 7.6, "3 eV": 5.5, "5 eV": 4.1}, "plasmonic_quality_−ε1/ε2_at_633_nm": 1.9, "colour_CIELAB": {"L*": 89, "a*": 1, "b*": 6, "C*": 6}, "sunlight_absorbed_by_an_opaque_piece_percent": 17, "daylight_through_a_10_nm_film_percent": 35, "width_of_hyperbolic_range_eV": 0.0, "absorption_of_a_small_sphere_in_water_um2_per_um3": {"400 to 700 nm": 22, "700 to 1350 nm": 1.2}, "mean_interband_ε2_from_800_to_2500_nm": 27}, "structure": {"cell": {"a": 3.629, "b": 4.183, "c": 16.906}, "sites": [["Ag", "4i", 0, 0, 0.2461], ["Au", "2a", 0, 0, 0], ["Au", "4j", 0.5, 0, 0.3793], ["Zn", "2c", 0.5, 0.5, 0], ["Zn", "4j", 0.5, 0, 0.1246]], "relaxed_in": "r²SCAN", "starting_structure": "a calculated one from the Alexandria database"}, "ground_state": {"method": "r²SCAN", "program": "dft", "energy_above_hull_meV_per_atom": 29, "magnetic_order": "none"}, "notes_on_the_results": {"notes": ["The free electrons' plasma energy is 8.20 eV (8.7 along a, 8.2 along b and 7.7 along c). The plasmon is given for light polarised along a, where the crystal conducts best. That polarisation's ε₁ first rises through zero at 7.18 eV, but with an ε₂ of 3.0 that is too damped to count as a plasmon. With such a loss a zero counts only if its width is under a fifth of its energy, and this one's width is more than that energy. That polarisation has no plasmon up to 21 eV.", "Up to 8 eV, the mean ε₂ of the transitions between bands has a local peak of 8.2 at 2.2 eV. For light polarised along a, the ε₂ of the transitions between bands is already over 1 at 0.3 eV, the lowest energy that is looked at, so no onset is given.", "The absorption of a small sphere of it in water has no strong, clear peak between 0.5 and 5 eV, but rises to 105 μm² per μm³ by 5 eV. The sphere's plasmon needs ε₁ near −3.5 and a small ε₂.", "From 6.73 eV to 7.28 eV, ε₁ is negative for one polarisation and positive for another. But to count as hyperbolic it has to be larger in size than ε₂ in both, and no such range is 0.05 eV wide. Within that stretch it comes nearest at 6.86 eV, where ε is −0.08 + 3.2i along a, 0.08 + 3.3i along b and −0.06 + 3.4i along c.", "The remaining notes are on the crystal's structure and ground state.", "The crystal's relaxation moved far from the starting structure."]}, "run_times": {"this_property": ["r²SCAN single point with independent-particle optics (8 atoms, 480 k-points, 240-point k-mesh for the optics, 107 bands, k·p interpolation between the k-points): 98 s on 4 vCPUs (AMD EPYC)."]}}